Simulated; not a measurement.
{"formula": "MgNi2Sb", "space_group": "Fm-3m", "property": "electron–phonon coupling and superconductivity", "method": {"name": "Harmonic phonons and their coupling to the electrons by linear response in PBEsol, with spin–orbit coupling, and then the isotropic Eliashberg equations, with an assumed μ* of 0.13, the conventional value (arXiv:cond-mat/9604124), which we take at the phonons' root mean square energy", "program": "dft", "known_error": "In our tests on 11 heavy superconductors it gave 0.4 to 3.4 times the measured transition temperatures, and typically 0.8 times."}, "notes": ["The mesh of phonons stands for a supercell 13 Å wide. The electrons' smearing of 0.4 eV, with which the phonons were calculated, can hide a weak charge-density wave. For the sums over the Fermi surface, the phonons and their coupling were interpolated onto a much denser mesh.", "In our test, V and two compounds of Ni got three to five times their measured transitions, and other crystals that are rich in V, Cr or Ni may too.", "Our own script gets the gap at 0 K, which is Δ and not 2Δ, from the isotropic transition by Mitrović's fit, the coherence length from that gap, and the penetration depth from λ and the plasma energy, as means over directions for a crystal without defects.", "It's in PBEsol since we don't run r²SCAN's linear response with spin–orbit coupling."], "caution": "Some of these results are doubtful; see the notes after them.", "values": {"electron_phonon_coupling_lambda": 0.54, "lambda_by_the_element_that_moves": {"Mg": 0.03, "Ni": 0.38, "Sb": 0.13}, "three_lowest_branches_share_of_lambda_percent": 69, "most_strongly_coupled_share_of_the_zone_that_gives_half_of_lambda_percent": 40, "superconducting_temperature_K": 1.0, "superconducting_temperature_at_other_mu_star_K": {"0.10": 1.6, "0.16": 0.58}, "superconducting_temperature_anisotropic_K": 1.5, "superconducting_temperature_by_mcmillans_formula_K": 1.1, "superconducting_temperature_by_allen_and_dynes_formula_K": 1.2, "superconducting_gap_meV": 0.16, "gap_spread_percent": 110, "london_penetration_depth_nm": 44, "coherence_length_nm": 560, "sommerfeld_coefficient_with_phonon_enhancement_mJ_per_K2_per_mol_of_formula_units": 6.1, "states_of_both_spins_at_fermi_level_per_eV_per_atom": 0.42, "plasma_energy_eV": 5.6, "root_mean_square_fermi_speed_1e6_m_per_s": 0.64, "coupling_weighted_logarithmic_mean_phonon_energy_meV": 9.6, "coupling_weighted_root_mean_square_phonon_energy_meV": 12, "lambda_times_mean_square_phonon_energy_meV2": 80, "phonon_energy_below_which_half_of_lambda_lies_meV": 8.7, "highest_phonon_energy_meV": 36}, "structure": {"cell": {"a": 6.111}, "sites": [["Mg", "4a", 0, 0, 0], ["Ni", "8c", 0.25, 0.25, 0.25], ["Sb", "4b", 0.5, 0.5, 0.5]], "relaxed_in": "r²SCAN", "starting_structure": "a measured one from the Crystallography Open Database"}, "ground_state": {"method": "r²SCAN", "program": "dft", "energy_above_hull_meV_per_atom": 127, "magnetic_order": "none"}, "notes_on_the_results": {"notes": ["The values aren't for the structure given, but for the one to which it relaxes again in PBEsol without spin–orbit coupling, where its volume is 0.8% smaller.", "The anisotropic transition temperature is from equations that let the gap vary over the Fermi surface, and follow the density of states away from the Fermi level. At a quarter of that temperature, the middle 90% of the states at the Fermi level have gaps of 0.08 to 0.28 meV, a spread of 106% of their mean.", "With an eighth of the points on the mesh for the Fermi surface, λ comes out within 1%, and the transition within 0.1 K. The full mesh's density of states is within 3% of the converged one. The phonons' own mesh wasn't refined. The phonons were calculated directly at none of the wavevectors that would double the primitive cell, so an instability there could be missed.", "The remaining notes are on the crystal's structure and ground state.", "Learned potentials relaxed some other structures of this formula and put them higher, and DFT didn't calculate them, so one may still be lower."]}, "run_times": {"this_property": ["PBEsol single point (4 atoms, 6×6×6 k-mesh): 4 s on 4 vCPUs (AMD EPYC).", "PBEsol relaxation, 2 runs (4 atoms): 7 s (9×9×9 k-mesh, 5 steps) and 13 s (16×16×16 k-mesh, 4 steps) on 4 vCPUs (AMD EPYC).", "PBEsol+SOC DFPT electron–phonon coupling with its ground state, Boltzmann resistivity and Eliashberg equations (4 atoms, 9×9×9 k-mesh, 3×3×3 q-mesh, 22×22×22 fine k- and q-mesh): 17 min on 60 vCPUs (Intel Xeon).", "Together these used 17 vCPU-hours."]}}